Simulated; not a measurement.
{"formula": "Y2O3", "space_group": "Ia-3", "property": "a dopant's or impurity's charge states, levels and formation energy", "of": {"defect": "Nb on Y's site", "site": ["Y", "8a", 0, 0, 0]}, "series": ["Guests on Y's site in Y2O3 (Ia-3)", "Nb on Y's site in different crystals"], "results": {"r²SCAN": {"method": {"name": "r²SCAN supercell at one k-point, searched from several starting structures in PBEsol, corrected for its size, and set against HSE06's band edges, with the energies of the states that are stable or nearly so from a larger supercell of 160 atoms", "program": "VASP 6.6.1 for the supercells and the alignment of the band edges, and our DFT code for the host's permittivities, gap in HSE06 and competing phases, with our own scripts for the search, the relaxations and the size correction", "known_error": "As it's run here, against 33 measured levels of 4d and 5d metals on a site (21 in Si or Ge), this method was 0.18 eV off on average, or 14% of the gap (35% at worst), and mostly too high, where guessing mid-gap is 26% off. Any that it didn't find in the gap (5) count as at its edge. That passed our mark. The tests of the method as it's run here weren't blind: the calculation, and our rules for which values count, were refined after results on those cases had been seen, though nothing was fitted to them. Formation energies were checked only for 8 interstitial 3d metals in Si, and were 0.43 eV (16%) from measured ones on average, and mostly too low.", "formation_energies": "They are VASP's, all lowered by 0.02 eV, which is our DFT code's difference from it on single points at a charge of +2, each with its own elements. That is because VASP's PAW files here are lighter."}, "values": {"host_band_gap_in_HSE06_eV": 5.65, "stable_charges": [2, 1, 0, -1], "further_charges_may_be_stable": true, "transition_levels": [{"charges": "+2/+1", "above_valence_band_eV": 3.69, "below_conduction_band_eV": 1.96}, {"charges": "+1/0", "above_valence_band_eV": 4.53, "below_conduction_band_eV": 1.13}, {"charges": "0/-1", "above_valence_band_eV": 5.01, "below_conduction_band_eV": 0.64}], "formation_energy_with_fermi_level_at_valence_band_top_eV": {"+2": -6.53, "+1": -2.83, "0": 1.69, "-1": 6.71}, "formation_energy_with_fermi_level_in_mid_gap_eV": -0.87, "growth_for_these_energies": {"favours_the_defect": "most", "chemical_potentials_from_elements_at_0_K_eV": {"Nb": 0.0, "Y": -2.77}, "in_equilibrium_with": ["solid YNbO₃ (structure from our own calculations)"]}, "unpaired_electrons": {"+2": 0, "+1": 1, "0": 2, "-1": 3}, "capture_of_a_carrier": {"charge_before": 1, "captures": "hole", "zero_phonon_line_eV": 3.69, "relaxation_energy_eV": 1.06, "mean_phonon_energy_meV": 67, "huang_rhys_factor": 15.8, "classical_barrier_to_nonradiative_capture_eV": 1.63, "emission_peak_if_radiative_eV": 2.63, "emission_width_at_300_K_eV": 0.68}}, "bader_charges": {"method": "Bader's partition of r²SCAN's density in our DFT code, on VASP's structures and spins, in units of e. They are usually much smaller than formal charges.", "doubt": "For this defect, or for many in silicon, our DFT code warned of the partition, or left some electrons in basins without a nucleus. So all these charges may be far off.", "by_the_cell's_charge": {"+2": {"guest": 2.88, "atom_that_it_replaces": 2.22, "nearest_neighbours": [{"element": "O", "count": 6, "mean_charge": -1.38, "in_the_perfect_crystal": -1.47}]}, "+1": {"guest": 2.48, "atom_that_it_replaces": 2.22, "nearest_neighbours": [{"element": "O", "count": 6, "mean_charge": -1.42, "in_the_perfect_crystal": -1.47}]}, "0": {"guest": 2.03, "atom_that_it_replaces": 2.22, "nearest_neighbours": [{"element": "O", "count": 6, "mean_charge": -1.44, "in_the_perfect_crystal": -1.47}]}, "−1": {"guest": 1.55, "atom_that_it_replaces": 2.22, "nearest_neighbours": [{"element": "O", "count": 6, "mean_charge": -1.46, "in_the_perfect_crystal": -1.47}]}, "−2": {"guest": 1.54, "atom_that_it_replaces": 2.22, "nearest_neighbours": [{"element": "O", "count": 6, "mean_charge": -1.46, "in_the_perfect_crystal": -1.47}]}}}, "second_code": {"method": "Our DFT code repeated the stable states in r²SCAN as single points on VASP's structures and spins, with its own PAW files and its own energies of the elements. It then searched each for a lower electronic state, with the spin free and the atoms held. The structures, the band edges, any change in a larger supercell and any hydrogen-like estimate are taken from the first calculation, so those aren't checked.", "levels_above_valence_band": {"(+2/+1)": {"VASP_eV": 3.69, "dft_eV": 3.71, "difference_as_percent_of_the_gap": 0.2}, "(+1/0)": {"VASP_eV": 4.53, "dft_eV": 4.53, "difference_as_percent_of_the_gap": 0.1}, "(0/−1)": {"VASP_eV": 5.01, "dft_eV": 5.01, "difference_as_percent_of_the_gap": -0.1}}, "formation_energy_from_the_elements_in_mid_gap": {"VASP_eV": 1.92, "dft_eV": 1.9, "difference_as_percent": -1.1}, "search_by_charge": {"+2": "It found no state more than 0.05 eV lower.", "+1": "It found no state more than 0.05 eV lower.", "0": "It found no state more than 0.05 eV lower.", "−1": "It found no state more than 0.05 eV lower.", "−2": "It found no state more than 0.05 eV lower."}}, "g0w0": {"method": "Our DFT code ran G₀W₀ from r²SCAN, without spin–orbit coupling, on the host's own cell, with a k-mesh of 2×2×2, and on the defect's closed shells, with the supercell's 80 sites and one k-point. A closed shell's quasiparticle gives the level with the atoms held, and our own code corrects that for the cell's size, taking its charge as a point. VASP's energy of the relaxation that follows is added where an electron leaves, and subtracted where one arrives. A level that takes several electrons at once is the mean of its steps. These levels weren't converged in the cell's size or checked against measurements, and a d or f level can depend strongly on the functional from which G₀W₀ starts.", "host's_gap_eV": 6.19, "levels": {"(+2/+1)": {"r²SCAN's_level_as_percent_of_HSE06's_gap": 65, "G₀W₀'s_level_above_its_valence_band_eV": 3.85, "as_percent_of_its_gap": 62, "steps": [{"from_charge": 2, "to_charge": 1, "G₀W₀'s_level_with_the_atoms_held_eV": 4.83, "r²SCAN's_relaxation_energy_eV": 1.01, "change_in_a_larger_supercell_eV": 0.02}]}}}}, "HSE06": {"method": {"name": "HSE06 supercell at one k-point, with the atoms relaxed from where r²SCAN left them after a search in PBEsol, and corrected for its size, with r²SCAN's changes of energy in a larger supercell of 160 atoms", "program": "Our DFT code, after the semilocal runs in VASP 6.6.1, with our own scripts for the search, the relaxations and the size correction", "known_error": "As it's run here, against 33 measured levels of 4d and 5d metals on a site (21 in Si or Ge), this method was 0.12 eV off on average, or 10% of the gap (32% at worst), and mostly too high, where guessing mid-gap is 26% off. Any that it didn't find in the gap (6) count as at its edge. That passed our mark. The tests of the method as it's run here weren't blind: the calculation, and our rules for which values count, were refined after results on those cases had been seen, though nothing was fitted to them."}, "values": {"host_band_gap_eV": 5.65, "stable_charges": [2, 1, 0, -1], "further_charges_may_be_stable": true, "transition_levels": [{"charges": "+2/+1", "above_valence_band_eV": 3.61, "below_conduction_band_eV": 2.04}, {"charges": "+1/0", "above_valence_band_eV": 4.47, "below_conduction_band_eV": 1.18}, {"charges": "0/-1", "above_valence_band_eV": 5.05, "below_conduction_band_eV": 0.6}], "capture_of_a_carrier": {"charge_before": 1, "captures": "hole", "zero_phonon_line_eV": 3.61, "relaxation_energy_eV": 1.15, "mean_phonon_energy_meV": 70, "huang_rhys_factor": 16.5, "classical_barrier_to_nonradiative_capture_eV": 1.32, "emission_peak_if_radiative_eV": 2.46, "emission_width_at_300_K_eV": 0.71}}}, "DD-RSH-CAM": {"method": {"name": "DD-RSH-CAM supercell at one k-point, with the atoms relaxed from where r²SCAN left them after a search in PBEsol, and corrected for its size, with r²SCAN's changes of energy in a larger supercell of 160 atoms", "program": "Our DFT code, after the semilocal runs in VASP 6.6.1, with our own scripts for the search, the relaxations and the size correction", "known_error": "As it's run here, against 31 measured levels of 4d and 5d metals on a site (21 in Si or Ge), this method was 0.17 eV off on average, or 13% of the gap (32% at worst), and mostly too high, where guessing mid-gap is 25% off. Any that it didn't find in the gap (6) count as at its edge. That passed our mark. It gave no value for 2 more. The tests of the method as it's run here weren't blind: the calculation, and our rules for which values count, were refined after results on those cases had been seen, though nothing was fitted to them."}, "values": {"host_band_gap_eV": 7.08, "stable_charges": null, "transition_levels": [{"charges": "+2/+1", "above_valence_band_eV": 4.46, "below_conduction_band_eV": 2.62}, {"charges": "+1/0", "above_valence_band_eV": 5.43, "below_conduction_band_eV": 1.66}, {"charges": "0/-1", "above_valence_band_eV": 6.05, "below_conduction_band_eV": 1.03}, {"charges": "-1/-2", "above_valence_band_eV": null, "below_conduction_band_eV": null}, {"charges": "-2/-3", "above_valence_band_eV": null, "below_conduction_band_eV": null}], "capture_of_a_carrier": {"charge_before": 1, "captures": "hole", "zero_phonon_line_eV": 4.46, "relaxation_energy_eV": 1.2, "mean_phonon_energy_meV": 72, "huang_rhys_factor": 16.7, "classical_barrier_to_nonradiative_capture_eV": 2.2, "emission_peak_if_radiative_eV": 3.25, "emission_width_at_300_K_eV": 0.74}}}}, "agreement": "The functionals r²SCAN and HSE06 agree that this defect can turn positive (a donor level) or negative (an acceptor level), and that it is stable at a charge of +2, +1, 0 and −1. A level counts here however deep it is, and needn't dope the crystal. Further charges may be stable in each. The defect has no settled list of charges in DD-RSH-CAM. Of the levels that can be compared, (0/−1) differs most: r²SCAN, HSE06 and DD-RSH-CAM put it 89%, 89% and 85% of the way up their gaps, and differ by 4% of the gap. Levels that aren't settled in DD-RSH-CAM are left out of this comparison, and may differ more. These results aren't independent: the hybrids start from r²SCAN's structures and spins, or from each other's, and try no other charge, and r²SCAN takes HSE06's band edges.", "formation_energy_from_the_elements_in_mid_gap": {"about": "The guest comes from its element at 0 K, and any atom that it replaces returns to its own, so no compound limits their chemical potentials. The Fermi level is in the middle of HSE06's gap, and each method has its own lowest charge there. The elements have r²SCAN's structures and magnetic orders in each method, but for weak moments and moves worth under 0.05 eV, and any change that r²SCAN found in a larger supercell is added in each. Unless it's noted otherwise, the r²SCAN and rev-vdW-DF2 values are VASP's, shifted by our DFT code's difference from it on single points in r²SCAN. The HSE06 value comes from the same code and supercells as its levels, with no dispersion forces. The rev-vdW-DF2 value comes from single points in VASP on r²SCAN's structures and spins, at each charge within 0.5 eV of the lowest in r²SCAN. HSE06's and rev-vdW-DF2's formation energies haven't been checked against measurements. HSE06's value rests on elemental Nb and Y, and a hybrid is poorly suited to a metal with partly filled d bands.", "r²SCAN": {"program": "VASP, shifted towards our DFT code", "charge": 2, "energy_eV": 1.9}, "HSE06": {"program": "our DFT code", "charge": 2, "energy_eV": 1.91, "by_charge_with_fermi_level_at_valence_band_top_eV": {"+2": -3.75, "+1": -0.13, "0": 4.34, "−1": 9.39}}, "rev-vdW-DF2": {"program": "VASP, shifted towards our DFT code", "charge": 2, "energy_eV": 2.09}, "agreement": {"on_the_sign": "they agree", "spread_eV": 0.19, "spread_as_percent_of_the_mean_size": 10}}, "explaining_quantities": {"about": "These are for the first supercell, and the charges that came out stable, except those whose energy is only an estimate. Each functional relaxes from the last one's structure, and stops once it's predicted to gain under 8 meV more (16 in r²SCAN, after its first step), so distances may be a few hundredths of an Å off its own minimum, or still the last one's. One k-point can split bonds that should be equal, by as much as 6% for a soft centre in a narrow gap, and so a splitting of that size doesn't show a real distortion. A guest's move off its site may be false too. Orbitals are Kohn–Sham ones at the supercell's one k-point, which misses the band edges, and count from that functional's own valence-band top with no correction for the cell's charge, so they aren't transition levels. The nearest atoms needn't all be bonded.", "host_band_edges_on_r²SCAN's_structure_with_the_mean_potentials_aligned": {"r²SCAN": {"valence_band_top_eV": 0.0, "conduction_band_bottom_eV": 4.67}, "HSE06": {"valence_band_top_eV": -0.74, "conduction_band_bottom_eV": 4.92}}, "host_static_permittivity_in_r²SCAN_principal_values": [12.8, 12.8, 12.8], "r²SCAN": {"moments_and_shares": "within VASP's atomic spheres", "nearest_atoms_of_the_replaced_atom_Å": {"O": [2.28, 2.28, 2.28, 2.28, 2.28, 2.28]}, "by_charge": {"+2": {"no_atom_moved_in_this_functional": true, "nearest_atoms_Å": {"O": [2.03, 2.03, 2.03, 2.03, 2.04, 2.04]}, "guest_off_its_site_Å": 0.0, "largest_move_of_a_host_atom_Å": 0.28, "the_cell's_moment_μB": 0, "highest_filled_orbital": {"eV": -0.12, "percent_on_the_guest": 0}, "lowest_empty_orbital": {"eV": 3.59, "percent_on_the_guest": 75}}, "+1": {"no_atom_moved_in_this_functional": true, "nearest_atoms_Å": {"O": [2.1, 2.11, 2.11, 2.11, 2.11, 2.11]}, "guest_off_its_site_Å": 0.0, "largest_move_of_a_host_atom_Å": 0.19, "the_cell's_moment_μB": 1, "moment_on_the_guest_μB": 0.72, "highest_filled_orbital": {"eV": 3.06, "percent_on_the_guest": 74}, "lowest_empty_orbital": {"eV": 4.19, "percent_on_the_guest": 78}}, "0": {"nearest_atoms_Å": {"O": [2.18, 2.18, 2.18, 2.19, 2.26, 2.26]}, "guest_off_its_site_Å": 0.01, "largest_move_of_a_host_atom_Å": 0.11, "the_cell's_moment_μB": 2, "moment_on_the_guest_μB": 1.42, "highest_filled_orbital": {"eV": 3.72, "percent_on_the_guest": 79}, "lowest_empty_orbital": {"eV": 4.4, "percent_on_the_guest": 78}}, "-1": {"nearest_atoms_Å": {"O": [2.3, 2.3, 2.3, 2.32, 2.32, 2.32]}, "guest_off_its_site_Å": 0.1, "largest_move_of_a_host_atom_Å": 0.07, "the_cell's_moment_μB": 3, "moment_on_the_guest_μB": 1.97, "highest_filled_orbital": {"eV": 3.94, "percent_on_the_guest": 80}, "lowest_empty_orbital": {"eV": 5.04, "percent_on_the_guest": 2}}, "-2": {"is_settled": false, "nearest_atoms_Å": {"O": [2.24, 2.28, 2.29, 2.3, 2.32, 2.34]}, "guest_off_its_site_Å": 0.18, "largest_move_of_a_host_atom_Å": 0.18, "the_cell's_moment_μB": 4, "moment_on_the_guest_μB": 1.91, "highest_filled_orbital": {"eV": 4.05, "percent_on_the_guest": 49}, "lowest_empty_orbital": {"eV": 4.97, "percent_on_the_guest": 4}}}}, "HSE06": {"moments_and_shares": "Hirshfeld's and Voronoi's, in our DFT code", "nearest_atoms_of_the_replaced_atom_Å": {"O": [2.28, 2.28, 2.28, 2.28, 2.28, 2.28]}, "by_charge": {"+2": {"nearest_atoms_Å": {"O": [2.01, 2.01, 2.01, 2.01, 2.02, 2.02]}, "guest_off_its_site_Å": 0.01, "largest_move_of_a_host_atom_Å": 0.3, "the_cell's_moment_μB": 0, "highest_filled_orbital": {"eV": -0.12, "percent_on_the_guest": 0}, "lowest_empty_orbital": {"eV": 4.95, "percent_on_the_guest": 61}}, "+1": {"nearest_atoms_Å": {"O": [2.1, 2.1, 2.1, 2.11, 2.11, 2.11]}, "guest_off_its_site_Å": 0.0, "largest_move_of_a_host_atom_Å": 0.19, "the_cell's_moment_μB": 1, "moment_on_the_guest_μB": 0.78, "highest_filled_orbital": {"eV": 3.11, "percent_on_the_guest": 65}, "lowest_empty_orbital": {"eV": 5.46, "percent_on_the_guest": 62}}, "0": {"nearest_atoms_Å": {"O": [2.18, 2.18, 2.18, 2.18, 2.26, 2.26]}, "guest_off_its_site_Å": 0.0, "largest_move_of_a_host_atom_Å": 0.11, "the_cell's_moment_μB": 2, "moment_on_the_guest_μB": 1.56, "highest_filled_orbital": {"eV": 3.79, "percent_on_the_guest": 69}, "lowest_empty_orbital": {"eV": 5.76, "percent_on_the_guest": 60}}, "-1": {"nearest_atoms_Å": {"O": [2.31, 2.31, 2.31, 2.32, 2.33, 2.33]}, "guest_off_its_site_Å": 0.07, "largest_move_of_a_host_atom_Å": 0.07, "the_cell's_moment_μB": 3, "moment_on_the_guest_μB": 2.25, "highest_filled_orbital": {"eV": 4.11, "percent_on_the_guest": 70}, "lowest_empty_orbital": {"eV": 6.03, "percent_on_the_guest": 1}}}}, "DD-RSH-CAM": {"moments_and_shares": "Hirshfeld's and Voronoi's, in our DFT code", "nearest_atoms_of_the_replaced_atom_Å": {"O": [2.28, 2.28, 2.28, 2.28, 2.28, 2.28]}, "by_charge": {"+2": {"is_settled": false, "nearest_atoms_Å": {"O": [2.0, 2.0, 2.0, 2.01, 2.01, 2.01]}, "guest_off_its_site_Å": 0.0, "largest_move_of_a_host_atom_Å": 0.31, "the_cell's_moment_μB": 0, "highest_filled_orbital": {"eV": -0.13, "percent_on_the_guest": 0}, "lowest_empty_orbital": {"eV": 6.59, "percent_on_the_guest": 60}}, "+1": {"is_settled": false, "nearest_atoms_Å": {"O": [2.09, 2.09, 2.1, 2.1, 2.1, 2.1]}, "guest_off_its_site_Å": 0.0, "largest_move_of_a_host_atom_Å": 0.2, "the_cell's_moment_μB": 1, "moment_on_the_guest_μB": 0.8, "highest_filled_orbital": {"eV": 3.17, "percent_on_the_guest": 66}, "lowest_empty_orbital": {"eV": 7.27, "percent_on_the_guest": 58}}, "0": {"is_settled": false, "nearest_atoms_Å": {"O": [2.18, 2.18, 2.18, 2.18, 2.26, 2.26]}, "guest_off_its_site_Å": 0.0, "largest_move_of_a_host_atom_Å": 0.11, "the_cell's_moment_μB": 2, "moment_on_the_guest_μB": 1.6, "highest_filled_orbital": {"eV": 3.86, "percent_on_the_guest": 70}, "lowest_empty_orbital": {"eV": 7.43, "percent_on_the_guest": 4}}, "-1": {"is_settled": false, "nearest_atoms_Å": {"O": [2.34, 2.34, 2.34, 2.34, 2.34, 2.34]}, "guest_off_its_site_Å": 0.0, "largest_move_of_a_host_atom_Å": 0.07, "the_cell's_moment_μB": 3, "moment_on_the_guest_μB": 2.35, "highest_filled_orbital": {"eV": 4.19, "percent_on_the_guest": 69}, "lowest_empty_orbital": {"eV": 7.51, "percent_on_the_guest": 1}}, "-2": {"is_settled": false, "nearest_atoms_Å": {"O": [2.24, 2.31, 2.32, 2.33, 2.34, 2.35]}, "guest_off_its_site_Å": 0.09, "largest_move_of_a_host_atom_Å": 0.13, "the_cell's_moment_μB": 4, "moment_on_the_guest_μB": 2.31, "highest_filled_orbital": {"eV": 5.07, "percent_on_the_guest": 3}, "lowest_empty_orbital": {"eV": 7.47, "percent_on_the_guest": 1}}, "-3": {"is_settled": false, "nearest_atoms_Å": {"O": [2.27, 2.28, 2.28, 2.3, 2.38, 2.4]}, "guest_off_its_site_Å": 0.22, "largest_move_of_a_host_atom_Å": 0.21, "the_cell's_moment_μB": 1, "moment_on_the_guest_μB": 2.1, "highest_filled_orbital": {"eV": 5.06, "percent_on_the_guest": 10}, "lowest_empty_orbital": {"eV": 7.41, "percent_on_the_guest": 2}}}}}, "structure": {"host": {"relaxed_in": "r²SCAN", "relaxed_by": "our DFT code", "cell": {"a": 10.609}, "sites": [["Y", "8a", 0, 0, 0], ["Y", "24d", 0.2826, 0, 0.25], ["O", "48e", 0.0983, 0.1408, 0.6299]], "starting_structure": "a measured one from the Crystallography Open Database"}, "defect_in_r²SCAN": {"supercell_vectors_Å": [[0.0, 0.0, -10.609], [0.0, 10.609, 0.0], [10.609, 0.0, 0.0]], "the_16_nearest_atoms_from_the_guest_by_charge_Å": {"+2": [["O", 1.35, 1.28, -0.82], ["O", -0.83, 1.35, 1.27], ["O", -1.28, 0.83, -1.35], ["O", 1.27, -0.83, 1.35], ["O", -1.35, -1.28, 0.83], ["O", 0.83, -1.35, -1.28], ["Y", 2.28, 0.01, -2.65], ["Y", 2.65, -2.28, -0.02], ["Y", 0.01, -2.65, 2.28], ["Y", -2.29, -0.01, 2.66], ["Y", -2.66, 2.29, 0.02], ["Y", -0.02, 2.66, -2.28], ["Y", -0.05, -2.66, -3.01], ["Y", -2.67, -3.01, -0.05], ["Y", 3.01, 0.05, 2.67], ["Y", -3.01, -0.05, -2.67]], "+1": [["O", 1.29, -0.93, 1.37], ["O", -1.3, 0.93, -1.38], ["O", 1.38, 1.3, -0.93], ["O", 0.93, -1.38, -1.3], ["O", -0.94, 1.38, 1.3], ["O", -1.38, -1.3, 0.94], ["Y", 2.64, -2.29, -0.02], ["Y", 0.01, -2.65, 2.29], ["Y", -0.02, 2.64, -2.29], ["Y", 2.29, 0.01, -2.65], ["Y", -2.65, 2.29, 0.02], ["Y", -2.29, -0.01, 2.64], ["Y", 2.98, 0.03, 2.64], ["Y", 2.64, 2.99, 0.03], ["Y", 0.03, 2.64, 2.98], ["Y", -2.65, -2.98, -0.03]], "0": [["O", -1.34, 0.99, -1.41], ["O", 1.35, -0.98, 1.41], ["O", -1.44, -1.32, 0.98], ["O", 1.44, 1.32, -0.97], ["O", -1.03, 1.47, 1.36], ["O", 1.05, -1.47, -1.36], ["Y", -0.01, 2.63, -2.27], ["Y", 0.02, -2.62, 2.28], ["Y", 2.29, 0.0, -2.63], ["Y", -2.28, 0.01, 2.64], ["Y", -2.64, 2.3, 0.02], ["Y", 2.65, -2.29, -0.01], ["Y", 0.0, -2.63, -2.97], ["Y", -2.63, -2.98, -0.01], ["Y", -2.98, -0.01, -2.63], ["Y", 0.01, 2.64, 2.98]], "-1": [["O", -1.47, -1.34, 1.16], ["O", 1.16, -1.47, -1.34], ["O", -1.34, 1.16, -1.47], ["O", 1.43, -0.98, 1.54], ["O", -0.99, 1.54, 1.43], ["O", 1.54, 1.43, -0.99], ["Y", 0.06, -2.56, 2.34], ["Y", 2.34, 0.06, -2.56], ["Y", -2.56, 2.34, 0.06], ["Y", -2.22, 0.06, 2.69], ["Y", 2.69, -2.22, 0.06], ["Y", 0.06, 2.69, -2.22], ["Y", -2.56, -2.91, 0.05], ["Y", 0.05, -2.56, -2.91], ["Y", -2.91, 0.05, -2.56], ["Y", 3.03, 0.06, 2.69]], "-2, not settled": [["O", -1.45, 0.88, -1.46], ["O", -1.21, 1.46, 1.27], ["O", 1.4, 1.31, -1.24], ["O", 1.31, -1.23, 1.43], ["O", -1.56, -1.45, 0.92], ["O", 0.94, -1.55, -1.47], ["Y", -2.39, -0.09, 2.49], ["Y", 2.52, -2.37, -0.13], ["Y", -0.11, -2.72, 2.18], ["Y", -0.19, 2.47, -2.46], ["Y", -2.75, 2.2, -0.12], ["Y", 2.19, -0.08, -2.76], ["Y", 2.84, -0.05, 2.48], ["Y", -0.08, 2.53, 2.83], ["Y", 2.49, 2.88, -0.13], ["O", 1.27, 0.96, 3.73]]}}}, "notes": {"on all the methods": ["Charges from +2 to −4 were calculated, in a supercell of 80 atoms whose images lie 10.6 Å apart. There, at one mean-value k-point, away from Γ, VASP relaxed 131 defect structures with PBEsol, and then, with r²SCAN, the best at each charge that the defect held. A relaxation stops, often at its first step in the second functional, once it is predicted to gain under 4 meV more in the first or 8 meV in the second (16 after its first step), and that gain is counted. One that runs out of steps may have up to 50 meV left. The size correction (after Kumagai and Oba) uses a static permittivity of 12.8. Of the structures in PBEsol, 52 began from random distortions on the reported site, at charges of +2, +1, 0, −1, −2, −3 and −4. Where PBEsol left other forms near the best there, the lowest few were relaxed in r²SCAN too. That stage found no clearly lower state that is counted. Each of two sites of Y had its own search through the charges. The numbers here are for the site Y1, on which the defect costs least in r²SCAN, to within 0.05 eV, at a charge of 0.", "The levels on the other site are only for information, and are from r²SCAN's energies in the first supercell, counted from HSE06's valence-band top. On Y2 it costs 0.15 eV less in mid-gap, and has (+2/+1) at 3.97 eV; (+1/0) at 4.56 eV; (0/−1) at 5.01 eV; (−1/−2) at 5.33 eV.", "Only the nearest neighbours are listed, so longer bonds may be left out.", "An element's sites are numbered in the order in which the structure lists them.", "Every value leaves out spin–orbit coupling, which in r²SCAN hardly changes the host's gap.", "The host was relaxed with its symmetry kept. On a coarser k-mesh that both codes took, VASP's gap with the supercell's PAW files differs from our DFT code's in HSE06 by −0.007 eV (−0.1%), and in DD-RSH-CAM by −0.018 eV (−0.3%).", "DD-RSH-CAM's share of exact exchange comes from the electronic permittivity in r²SCAN, and wasn't made self-consistent. Fitted to the screening in the random-phase approximation on r²SCAN's bands, its inverse range is 1.37 Å⁻¹.", "The search can still miss a lower structure. In 91 settled defects of a random sample, twelve further random starting structures at each charge that they held lowered the least energy at some Fermi level by over 0.1 eV in 11, in r²SCAN's first supercell. The median of those falls was 0.4 eV (17% of the gap), and the largest 1.9 eV. Counting unstable charges too, 27 of 424 states fell by over 0.1 eV. This record's values include no such further random structures.", "To scale any error here, 0.1 eV is 1.8% of this crystal's gap in HSE06. The tests and other runs of ours that the methods' notes cite mostly used earlier builds of the programs."], "on r²SCAN": ["Aligned by the mean electrostatic potential, HSE06's valence-band top lies 0.74 eV below r²SCAN's, and its conduction-band bottom 0.24 eV above r²SCAN's, whose gap is 4.67 eV with the supercell's settings. Unless it is said below, a deep level stays put while those edges move, so its depth changes by that edge's shift.", "With r²SCAN, VASP also relaxed the states that are stable or nearly so in a larger supercell, of 160 atoms whose images lie 15.0 Å apart, and corrected them likewise. That changed their energies by −0.01 eV at +2, +0.01 eV at +1, +0.01 eV at 0, +0.01 eV at −1, +0.01 eV at −2 and +0.05 eV at −3. The results include those changes, while the structures and the relaxation that follows a capture are the first cell's. Any other charge takes the change of the nearest one that was repeated. Counting from the valence-band top, the first cell alone gave (+2/+1) at 3.68 eV; (+1/0) at 4.53 eV; (0/−1) at 5.01 eV; (−1/−2) at 5.63 eV. Not all of that is settled.", "At a charge of +2, it has 6 O at 2.03 Å, where Y had 6 O at 2.28 Å. At a charge of +1, with one unpaired electron and 87% of the atoms' spin on one Nb, it has 6 O at 2.11 Å, where Y had 6 O at 2.28 Å. At a charge of 0, with two unpaired electrons and 88% of the atoms' spin on one Nb, it has 6 O at 2.18 to 2.26 Å, where Y had 6 O at 2.28 Å. At a charge of −1, with three unpaired electrons and 86% of the atoms' spin on one Nb, it has 6 O at 2.31 Å, where Y had 6 O at 2.28 Å. At a charge of −2, with four unpaired electrons and 68% of the atoms' spin on one Nb, it has 6 O at 2.24 to 2.34 Å, where Y had 6 O at 2.28 Å.", "At a charge of +1 the defect can capture a hole from the valence-band top, which frees 3.69 eV. The atoms then move, by 1.5 amu^½ Å in mass-weighted distance, and give 1.06 eV to phonons, so the emission peaks at 2.63 eV. Of that relaxation, 0.34 eV is the correction for the cell's size, mostly for the ions' polarisation beyond it. The motion and its forces are only those within the cell. By the forces that set off that motion, the phonons' mean energy is 67 meV, and so the Huang–Rhys factor is 16. That makes the band 0.63 eV wide at half its height in the cold, and 0.68 eV at 300 K. The two states' parabolas cross 1.6 eV up, which is the classical barrier to capture without light. Any error in HSE06's gap passes into these energies. Stiff modes rule the phonons' mean energy, so the Huang–Rhys factor is a lower bound. This isn't the light of a transition within Nb's own d or f shells, which wasn't calculated. The hole is taken from its band's edge, though by this method it first traps itself in this crystal, by 0.51 eV, which would lower the zero-phonon line by as much. In our tests of an earlier version of this method in GaN, emission peaks were 0.15 to 0.9 eV too low, or 4 to 26% of its gap.", "Where Nb has a partly filled d or f shell, its levels are less sure, since r²SCAN misplaces such a shell. The spin isn't settled, since in the first supercell, with two unpaired electrons the charge of −2 lies only about 0.02 eV higher than with four.", "At a charge of −2, but for the move of the conduction-band bottom to HSE06's, electrons are bound hardly more deeply than in the perfect crystal, if at all, and may lie on the host. So that charge isn't counted. Whether a charge more negative than −1 is stable isn't known, since that turns on an energy that this method can't give.", "These numbers aren't settled, and are only for information. With the Fermi level at the valence-band top, the formation energy came out at 12.34 eV at a charge of −2, 18.17 eV at −3 and 24.10 eV at −4. Counted from the valence-band top, the runs put the level (−1/−2) at 5.63 eV.", "O₂ is taken as no richer than at 1000 K and 1 bar, and all else is at 0 K. With the Fermi level less than 3.26 eV above the valence-band top its energy is below zero, so it would form until it had pushed the Fermi level back.", "HSE06 often makes so wide a gap too narrow, by a few tenths of an eV or, in the widest, by over 2 eV, so levels may lie further from one edge or both than is given, and one just inside the true gap may be missed. The edges' error also passes into the formation energies of charged states, and of those with a shallow or localised carrier.", "The chemical potentials rest on energies at 0 K in r²SCAN, by our DFT code, of the elements, the host and any competing phases, each relaxed within its symmetry and searched for lower magnetic states in small cells. Those phases were picked from lists of known and predicted crystals by earlier calculations and learned potentials' estimates, so one may have been missed. Unmeasured cells that seem to be only the host with a little of the guest weren't counted.", "The formation energy depends only on the difference between the two chemical potentials, and other pairs may give the same.", "The potentials depend on a compound of which our lists have no measured structure. If it isn't really so stable, the defect would usually cost less."], "on HSE06": ["Our DFT code then relaxed the perfect cell and ten of the defect's structures in HSE06, on the same lattice. The perfect cell's atoms hardly moved. The valence-band top and the gap of 5.65 eV are HSE06's by our DFT code for the crystal's own cell, whose atoms were relaxed likewise, but on a k-mesh and with its symmetry kept. That hardly changed the gap.", "The study in r²SCAN has these doubts. At a charge of −2, but for the move of the conduction-band bottom to HSE06's, electrons are bound hardly more deeply than in the perfect crystal, if at all, and may lie on the host. So that charge isn't counted. Whether a charge more negative than −1 is stable isn't known, since that turns on an energy that this method can't give. The hybrid started only from its structures, so a level beside a charge of −2 isn't settled here either.", "At each structure's end our DFT code searched for a lower electronic state, with the net spin free. The atoms were held in that search, so it can miss a state that is lower only once they have moved. For the states that count it found none more than 0.03 eV lower.", "With r²SCAN, VASP also relaxed the states that are stable or nearly so in a larger supercell, of 160 atoms whose images lie 15.0 Å apart, and corrected them likewise. That changed their energies by −0.01 eV at +2, +0.01 eV at +1, +0.01 eV at 0, +0.01 eV at −1, +0.01 eV at −2 and +0.05 eV at −3. HSE06 wasn't run in that cell, and its energies at those charges are given the same changes. Any other charge takes the change of the nearest one that was repeated.", "As the Fermi level rises through the gap, the defect's charge goes from +2 to +1, then 0, then −1. (+2/+1) lies 3.61 eV above the valence-band top and 2.04 eV below the conduction-band bottom. (+1/0) lies 4.47 eV above the valence-band top and 1.18 eV below the conduction-band bottom. (0/−1) lies 5.05 eV above the valence-band top and 0.60 eV below the conduction-band bottom.", "Counting from the valence-band top, the study from r²SCAN's energies, in the same gap, has (+2/+1) at 3.69 eV; (+1/0) at 4.53 eV; (0/−1) at 5.01 eV; (−1/−2) at 5.63 eV. Not all of that study's levels are settled.", "At a charge of +2, it has 6 O at 2.01 Å, where Y had 6 O at 2.28 Å. At a charge of +1, with one unpaired electron and 78% of the atoms' spin on one Nb, it has 6 O at 2.10 Å, where Y had 6 O at 2.28 Å. At a charge of 0, with two unpaired electrons and 78% of the atoms' spin on one Nb, it has 6 O at 2.18 to 2.26 Å, where Y had 6 O at 2.28 Å. At a charge of −1, with three unpaired electrons and 75% of the atoms' spin on one Nb, it has 6 O at 2.32 Å, where Y had 6 O at 2.28 Å.", "The defect's own relaxation in HSE06 gained 0.02 eV at +2, 0.00 eV at +1, 0.00 eV at 0, 0.01 eV at −1, 0.01 eV at −2, 0.02 eV at −3 and 0.01 eV at −4.", "At a charge of +1 the defect can capture a hole from the valence-band top, which frees 3.61 eV. The atoms then move, by 1.5 amu^½ Å in mass-weighted distance, and give 1.15 eV to phonons, so the emission peaks at 2.46 eV. Of that relaxation, 0.37 eV is the correction for the cell's size, mostly for the ions' polarisation beyond it. The motion and its forces are only those within the cell. By the forces that set off that motion, the phonons' mean energy is 70 meV, and so the Huang–Rhys factor is 16. That makes the band 0.67 eV wide at half its height in the cold, and 0.71 eV at 300 K. The two states' parabolas cross 1.3 eV up, which is the classical barrier to capture without light. Any error in HSE06's gap passes into these energies. Stiff modes rule the phonons' mean energy, so the Huang–Rhys factor is a lower bound. This isn't the light of a transition within Nb's own d or f shells, which wasn't calculated. This hybrid's light, as it's calculated here, wasn't checked against measurement.", "Where Nb has a partly filled d or f shell, its levels are less sure, since its starting structures and spins come from semilocal functionals, and a hybrid too can misplace such a shell.", "HSE06 often makes so wide a gap too narrow, by a few tenths of an eV or, in the widest, by over 2 eV, so levels may lie further from one edge or both than is given, and one just inside the true gap may be missed."], "on DD-RSH-CAM": ["Our DFT code then relaxed the perfect cell and ten of the defect's structures in DD-RSH-CAM, on the same lattice. The perfect cell's atoms moved by up to 0.01 Å, which gained 0.03 eV, and the defect's structures were given the same moves beforehand. The valence-band top and the gap of 7.08 eV are DD-RSH-CAM's by our DFT code for the crystal's own cell, whose atoms were relaxed likewise, but on a k-mesh and with its symmetry kept. That hardly changed the gap. DD-RSH-CAM's share of exact exchange falls from 100% at short range to 27% at long range, which is the inverse of the crystal's electronic permittivity, and is half way between at 0.3 Å.", "The study in r²SCAN has these doubts. At a charge of −2, but for the move of the conduction-band bottom to HSE06's, electrons are bound hardly more deeply than in the perfect crystal, if at all, and may lie on the host. So that charge isn't counted. Whether a charge more negative than −1 is stable isn't known, since that turns on an energy that this method can't give. The hybrid started only from its structures, so a level beside a charge of −2 isn't settled here either.", "At each structure's end our DFT code searched for a lower electronic state, with the net spin free. The atoms were held in that search, so it can miss a state that is lower only once they have moved. For the states that count it found none more than 0.03 eV lower.", "With r²SCAN, VASP also relaxed the states that are stable or nearly so in a larger supercell, of 160 atoms whose images lie 15.0 Å apart, and corrected them likewise. That changed their energies by −0.01 eV at +2, +0.01 eV at +1, +0.01 eV at 0, +0.01 eV at −1, +0.01 eV at −2 and +0.05 eV at −3. DD-RSH-CAM wasn't run in that cell, and its energies at those charges are given the same changes. Any other charge takes the change of the nearest one that was repeated.", "As the Fermi level rises through the gap, the defect's charge seems to go from +2 to +1, then 0, then −1, then −2, then −3. (+2/+1) lies 4.46 eV above the valence-band top and 2.62 eV below the conduction-band bottom. (+1/0) lies 5.43 eV above the valence-band top and 1.66 eV below the conduction-band bottom. (0/−1) lies 6.05 eV above the valence-band top and 1.03 eV below the conduction-band bottom. (−1/−2) isn't settled, and came out 6.78 eV above the valence-band top and 0.30 eV below the conduction-band bottom. (−2/−3) isn't settled, and came out 7.00 eV above the valence-band top and 0.08 eV below the conduction-band bottom.", "Counting from the valence-band top, the study from r²SCAN's energies, in HSE06's gap of 5.7 eV, has (+2/+1) at 3.69 eV; (+1/0) at 4.53 eV; (0/−1) at 5.01 eV; (−1/−2) at 5.63 eV. That puts (+2/+1) 1.96 eV, (+1/0) 1.13 eV, (0/−1) 0.64 eV and (−1/−2) 0.02 eV below HSE06's conduction-band bottom. Not all of that study's levels are settled.", "At a charge of +2, it has 6 O at 2.00 Å, where Y had 6 O at 2.28 Å. At a charge of +1, with one unpaired electron and 80% of the atoms' spin on one Nb, it has 6 O at 2.10 Å, where Y had 6 O at 2.28 Å. At a charge of 0, with two unpaired electrons and 80% of the atoms' spin on one Nb, it has 6 O at 2.18 to 2.26 Å, where Y had 6 O at 2.28 Å. At a charge of −1, with three unpaired electrons and 78% of the atoms' spin on one Nb, it has 6 O at 2.34 Å, where Y had 6 O at 2.28 Å. At a charge of −2, with four unpaired electrons and 58% of the atoms' spin on one Nb, it has 6 O at 2.24 to 2.35 Å, where Y had 6 O at 2.28 Å.", "The defect's own relaxation in DD-RSH-CAM gained 0.06 eV at +2, 0.01 eV at +1, 0.00 eV at 0, 0.04 eV at −1, 0.04 eV at −2, 0.06 eV at −3 and 0.04 eV at −4.", "At a charge of +1 the defect can capture a hole from the valence-band top, which frees 4.46 eV. The atoms then move, by 1.5 amu^½ Å in mass-weighted distance, and give 1.20 eV to phonons, so the emission peaks at 3.25 eV. Of that relaxation, 0.34 eV is the correction for the cell's size, mostly for the ions' polarisation beyond it. The motion and its forces are only those within the cell. By the forces that set off that motion, the phonons' mean energy is 72 meV, and so the Huang–Rhys factor is 17. That makes the band 0.69 eV wide at half its height in the cold, and 0.74 eV at 300 K. The two states' parabolas cross 2.2 eV up, which is the classical barrier to capture without light. Any error in DD-RSH-CAM's gap passes into these energies. Stiff modes rule the phonons' mean energy, so the Huang–Rhys factor is a lower bound. This isn't the light of a transition within Nb's own d or f shells, which wasn't calculated. This hybrid's light, as it's calculated here, wasn't checked against measurement.", "Where Nb has a partly filled d or f shell, its levels are less sure, since its starting structures and spins come from semilocal functionals, and a hybrid too can misplace such a shell. That near the conduction-band bottom, and at so high a charge, (−2/−3) may not lie in the gap at all, given the error of the correction for the cell's size.", "In our tests on oxides of Zn, Cd or main-group metals, DD-RSH-CAM's gap was usually wider than the measured one, in nine of them by 0.7 eV on average. So this gap may be too wide, and levels may lie nearer one edge or both than is given."]}, "run_times": ["HSE06 single point, with a search for lower states, in our DFT code, 2 runs (80 atoms): 351 to 388 s each on 8 vCPUs (AMD EPYC, Intel Xeon).", "HSE06 relaxation, with a search for lower states, in our DFT code, 11 runs (80 atoms): 232 to 3,683 s each on 8 vCPUs (AMD EPYC, Intel Xeon).", "HSE06 band edges of the host in our DFT code (40 atoms): 54 s on 16 vCPUs (AMD EPYC).", "HSE06 relaxation of the host's own cell in our DFT code (40 atoms): 318 s on 8 vCPUs (Intel Xeon).", "HSE06 band edges of the host in our DFT code (40 atoms): 151 s on 8 vCPUs (Intel Xeon).", "DD-RSH-CAM single point, with a search for lower states, in our DFT code, 2 runs (80 atoms): 528 to 1,075 s each on 8 vCPUs (AMD EPYC, Intel Xeon).", "DD-RSH-CAM relaxation, with a search for lower states, in our DFT code, 11 runs (80 atoms): 414 to 12,530 s each on 8 vCPUs (AMD EPYC, Intel Xeon).", "DD-RSH-CAM band edges of the host in our DFT code (40 atoms): 93 s on 16 vCPUs (AMD EPYC).", "DD-RSH-CAM relaxation of the host's own cell in our DFT code (40 atoms): 278 s on 8 vCPUs (AMD EPYC).", "DD-RSH-CAM band edges of the host in our DFT code (40 atoms): 675 s on 8 vCPUs (Intel Xeon).", "HSE06 single point of a reference in our DFT code, 2 runs (1 to 2 atoms): 20 to 32 s each on 8 vCPUs (AMD EPYC).", "r²SCAN single point, with a search for lower states, in our DFT code, 6 runs (80 atoms): 51 to 520 s each on 8 vCPUs (AMD EPYC, Intel Xeon).", "r²SCAN single point of a reference in our DFT code, 2 runs (1 to 2 atoms): 5 to 11 s each on 8 vCPUs (AMD EPYC, Intel Xeon).", "G₀W₀ of the host in our DFT code (40 atoms): 73 s on 16 vCPUs (Intel Xeon).", "G₀W₀ of a doped supercell in our DFT code (80 atoms): 672 s on 16 vCPUs (Intel Xeon)."]}